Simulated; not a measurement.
{"formula": "PrO", "space_group": "Fm-3m", "property": "orbital make-up of the electronic states", "method": {"name": "r²SCAN, with Löwdin's projections of the states", "program": "our DFT code", "known_error": "In our tests on 61 crystals, our DFT code and VASP agreed within 0.05 eV on a centre and 1 point on a share nine times in ten, but another choice of orbitals often changes a share by 10 to 60% of itself, and typically moves a centre by 0.1 eV, or by 0.3 for an early metal's d and 0.7 for a metal's p."}, "notes": ["Our DFT code projects the states on free atoms' orbitals, made orthogonal by Löwdin's method, and our own script averages over energy, so counts and shares are approximate.", "A shell's centre is the mean energy of the middle 80% of its filled states, over all its element's atoms, and its marks are the means around their 10% and 90% points. Its count includes its share of the bonds, so a formally empty shell has one too.", "What a shell has below the lowest energy that is counted, as in the 2s bands of N, O and F, is left out, so its count can be short.", "Energies are from the Fermi level, and states are counted down to −12 eV. A shell may have gaps between its marks, so its centre is a mean and needn't be a level. Weight in a distant band can pull a mark far out, and the centre too.", "Densities of states are of both spins, and are converged to about 5%, except beside narrow peaks and in dips. Those at the Fermi level are averaged over about 0.1 eV, so beside a steep edge they take in its tail.", "The rest of the states lies in shells that aren't named, such as most elements' outer s, or in no orbital, as between the atoms. Most metals' empty p shells aren't projected on, so their neighbours' counts and shares take in part of that weight.", "The d shell of Pr is wide enough to take in part of the neighbours' states, so its weight in the filled states and at the Fermi level can be too high.", "The remaining notes are on the crystal's structure and ground state.", "Pr is calculated as trivalent, with its 4f electrons held in the core, so their moment and levels are left out. Its PAW file is pslibrary's, regenerated with an added f projector that was set by agreement with VASP."], "structure": {"cell": {"a": 5.088}, "sites": [["Pr", "4a", 0, 0, 0], ["O", "4b", 0.5, 0.5, 0.5]], "relaxed_in": "r²SCAN", "starting_structure": "a calculated one from the Materials Project"}, "values": {"filled_shells": {"Pr 5d": {"electrons_per_atom": 1.8, "centre_eV": -3.53, "lower_mark_eV": -6.5, "upper_mark_eV": -0.3}, "O 2p": {"electrons_per_atom": 4.8, "centre_eV": -5.77, "lower_mark_eV": -6.6, "upper_mark_eV": -5.1}}, "states_at_the_fermi_level_per_eV_per_atom": 0.39, "mean_states_per_eV_per_atom_in_ranges_from_the_fermi_level": {"−1.5 to 0 eV": 0.26, "−0.3 to 0 eV": 0.35, "0 to 0.3 eV": 0.48, "0 to 1.5 eV": 0.47}, "shares_at_the_fermi_level_percent": {"Pr 5d": 87, "O 2p": 11, "the rest": 3}, "states_at_the_fermi_level_per_eV_per_atom_of_its_element": {"Pr 5d": 0.68, "O 2p": 0.084}}, "ground_state": {"method": "r²SCAN", "program": "our DFT code", "energy_above_hull_meV_per_atom": 56, "magnetic_order_without_4f_moments": "none"}, "notes_on_the_results": {"notes": ["Within 1.5 eV of the Fermi level the density of states, per eV and atom and averaged over about 0.1 eV, is highest (0.56) at +1.10 eV. Within 1.5 eV of the Fermi level it is lowest (0.16) at the lower end of that range."]}, "run_times": {"this_property": ["Our DFT code, r²SCAN single point with density of states (2 atoms, 12×12×12 k-mesh, 22×22×22 k-mesh for the density of states): 5 s on 4 vCPUs (AMD EPYC)."]}}